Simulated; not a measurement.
{"formula": "Na2Cu2F5", "space_group": "C2/m", "property": "relaxed structure and formation energy", "method": {"name": "r²SCAN", "program": "dft", "known_error": "On oxides and halides in our tests, it missed measured formation enthalpies by 0.07 eV per atom and volumes by 1% on average. Its competing phases and elements may have used any of our builds. Put on one zero, their energies agreed within 0.13 meV per atom in nine of ten, but about one magnetic run in fifty ended in another state."}, "notes": ["A learned potential took the relaxation's first steps, and DFT finished it. No distortion of lower symmetry was looked for, except any that an order of spins or orbitals brings, so the crystal may be unstable against one.", "The hull is built from a list of measured and predicted phases of these elements, in the same method. Most of those were relaxed by a learned potential and then loosely by DFT, which in a few left the potential's cell as it was.", "In our tests the cohesive energies of 22 transition metals missed by 0.4 eV per atom on average, and a compound carries its elements' errors in proportion.", "The states at the Fermi level are averaged over about 0.1 eV.", "A label such as F1 counts that element's sites, in the structure's order.", "The formation energy is relative to bcc Na, fcc Cu and F₂ molecules.", "Our list of phases has no other structure of this formula, so none was compared.", "Without a U, r²SCAN can turn an insulating oxide or halide with moments into a metal.", "r²SCAN can give a metal moments that are too large, or that the real one lacks, and can choose the wrong order."], "structure": {"cell": {"a": 11.758, "b": 3.95, "c": 5.371, "beta": 114.14}, "sites": [["Na", "4i", 0.3773, 0, 0.0751], ["Cu", "4i", 0.0974, 0, 0.3962], ["F", "2a", 0, 0, 0], ["F", "4i", 0.178, 0, 0.7833], ["F", "4i", 0.4071, 0, 0.6321]], "relaxed_in": "r²SCAN", "before_relaxation": {"source": "a calculated one from the Alexandria database", "space_group": "C2/m", "cell": {"a": 12.226, "b": 3.983, "c": 5.486, "beta": 115.11}, "sites": [["Na", "4i", 0.3752, 0, 0.0664], ["Cu", "4i", 0.0942, 0, 0.3959], ["F", "2a", 0, 0, 0], ["F", "4i", 0.176, 0, 0.784], ["F", "4i", 0.4095, 0, 0.637]]}}, "values": {"formation_energy_eV_per_atom": -2.17, "energy_above_hull_meV_per_atom": 95, "cohesive_energy_eV_per_atom": 3.76, "band_gap_eV": 0.0, "states_at_fermi_level_per_eV_per_atom": 0.13, "unenhanced_sommerfeld_coefficient_mJ_per_K2_per_mol_of_atoms": 0.31, "density_g_per_cm3": 3.91, "volume_Å3_per_atom": 12.65, "magnetic_order": "antiferromagnetic", "kind_of_order_is_decided_in_this_method": true, "net_moment_μB_per_formula_unit": 0.0, "dimensions_of_bonding": 3, "is_polar": false, "nearest_neighbours_Å": {"Cu–F": 1.9, "Na–F": 2.22}, "neighbours": {"Na": "8 F at 2.22 to 2.87 Å [distorted NaF₈ cube]", "Cu": "4 F (1 at 1.90, 1 at 1.96 and 2 at 1.98 Å) and 1 Cu at 2.93 Å [CuF₄ square, angles 86 to 94°]", "F1": "2 Cu at 1.96 Å (180° apart) and 4 Na at 2.57 Å", "F2": "1 Cu at 1.90 Å and 3 Na (1 at 2.22 and 2 at 2.30 Å)", "F3": "2 Cu at 1.98 Å (172° apart) and 3 Na (1 at 2.37, 1 at 2.54 and 1 at 2.87 Å)"}, "shortest_distances_of_other_pairs_Å": {"Na–Cu": 3.15, "Na–Na": 3.3}, "lowest_mixture_of_other_formulas": [{"formula": "NaCuF3", "space_group": "P-1", "share_of_atoms": 0.556, "formation_energy_eV_per_atom": -2.317, "structure_is_from": "the Materials Project"}, {"formula": "Na2CuF4", "space_group": "P2_1/c", "share_of_atoms": 0.389, "formation_energy_eV_per_atom": -2.513, "structure_is_from": "the Materials Project"}, {"formula": "Cu", "share_of_atoms": 0.056}], "energy_above_that_mixture_meV_per_atom": 95}, "notes_on_the_results": {"notes": ["Through its 8 F, Na shares a face with 1 Na, edges with 5 Na and 6 Cu, and corners with 4 Na and 1 Cu. Through its 4 F, Cu shares edges with 6 Na, and corners with 1 Na and 3 Cu (Cu–F–Cu 172 to 180°).", "Its electrons could fill whole bands, but these overlap the next by at least 1.19 eV."]}, "run_times": {"relaxation_and_ground_state": ["The learned potential PET-MAD, first guess at the structure, which DFT may not use (9 atoms): 15 s on 4 vCPUs (AMD EPYC).", "r²SCAN single point, 11 runs (9 atoms): from 10 s (200 k-points, light settings) to 29 s (160 k-points, spin-polarised, light settings) on 4 vCPUs (Intel Xeon), summing to 3.4 min.", "r²SCAN single point, 17 runs (spin-polarised): from 7 s (18 atoms, 96 k-points, light settings) to 29 s (9 atoms, 800 k-points) on 16 vCPUs (Intel Xeon), summing to 3.4 min.", "r²SCAN relaxation, 3 runs (9 atoms, spin-polarised): from 9 s (320 k-points, 2 steps) to 2.3 min (800 k-points, 11 steps) on 16 vCPUs (Intel Xeon), summing to 3.0 min.", "r²SCAN single point with band energies (9 atoms, 800 k-points, bands at 483 k-points, spin-polarised): 67 s on 16 vCPUs (Intel Xeon).", "Together these used 2.3 vCPU-hours."]}}